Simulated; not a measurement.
{"formula": "ZnMo2O4", "space_group": "P1", "property": "band gap and magnetic moments under pressure", "method": {"name": "r²SCAN+U (U = 2.7 eV on Mo), from cells of slightly less and more volume with the shape and atoms relaxed, at 0 K", "program": "dft", "known_error": "In our tests of r²SCAN on nine mostly stiff crystals without moments, the gap's dE/d ln V was on average 1.0 eV from the measured one and its dE/dP 7 meV per GPa, though a soft crystal's error per GPa can be many times that, and those tests say nothing of a magnet's slopes."}, "notes": ["The remaining notes are on the crystal's structure and ground state.", "The gap in r²SCAN+U may be too narrow, but a U on Mo or W can also open a gap in a crystal that is really a metal.", "r²SCAN+U can choose the wrong magnetic order, or give one to a crystal that really has none."], "caution": "The crystal's structure or ground state is in some doubt; see the notes after the results.", "values": {"gap_slope_with_pressure_meV_per_GPa": 21.4, "gap_slope_with_log_volume_eV": -3.39, "least_direct_gap_slope_with_log_volume_eV": -2.64, "log_moment_slope_with_log_volume": 0.44, "hydrostatic_bulk_modulus_GPa": 158}, "structure": {"cell": {"a": 6.098, "b": 6.139, "c": 15.323, "alpha": 85.02, "beta": 85.47, "gamma": 61.2}, "sites": [["Zn", "1a", 0, 0, 0], ["Zn", "1a", 0.0247, 0.0154, 0.2524], ["Zn", "1a", 0.2829, 0.2733, 0.9512], ["Zn", "1a", 0.3182, 0.3089, 0.5879], ["Zn", "1a", 0.3496, 0.3372, 0.3372], ["Zn", "1a", 0.6365, 0.6255, 0.6709], ["Mo", "1a", 0.0504, 0.5112, 0.126], ["Mo", "1a", 0.1091, 0.6211, 0.7955], ["Mo", "1a", 0.1271, 0.1249, 0.7965], ["Mo", "1a", 0.3378, 0.8186, 0.4632], ["Mo", "1a", 0.5264, 0.0235, 0.1269], ["Mo", "1a", 0.5312, 0.5289, 0.1303], ["Mo", "1a", 0.5863, 0.5783, 0.9488], ["Mo", "1a", 0.6256, 0.1046, 0.7973], ["Mo", "1a", 0.6986, 0.6783, 0.2946], ["Mo", "1a", 0.8297, 0.3207, 0.4617], ["Mo", "1a", 0.8336, 0.828, 0.4603], ["Mo", "1a", 0.9855, 0.969, 0.6293], ["O", "1a", 0.0165, 0.0045, 0.3827], ["O", "1a", 0.1429, 0.6636, 0.5452], ["O", "1a", 0.1533, 0.1386, 0.5397], ["O", "1a", 0.1871, 0.1774, 0.0598], ["O", "1a", 0.2448, 0.671, 0.037], ["O", "1a", 0.285, 0.8062, 0.7174], ["O", "1a", 0.3048, 0.3028, 0.7171], ["O", "1a", 0.3667, 0.3372, 0.2068], ["O", "1a", 0.3839, 0.8308, 0.2138], ["O", "1a", 0.4334, 0.4271, 0.8702], ["O", "1a", 0.4353, 0.9447, 0.8832], ["O", "1a", 0.5169, 0.5129, 0.3795], ["O", "1a", 0.5209, 0.9833, 0.3781], ["O", "1a", 0.6635, 0.6388, 0.5398], ["O", "1a", 0.669, 0.2385, 0.0394], ["O", "1a", 0.6732, 0.1302, 0.5451], ["O", "1a", 0.7193, 0.7012, 0.0522], ["O", "1a", 0.8004, 0.8049, 0.7126], ["O", "1a", 0.8113, 0.2712, 0.7142], ["O", "1a", 0.8473, 0.3733, 0.2117], ["O", "1a", 0.8662, 0.8442, 0.1999], ["O", "1a", 0.9507, 0.4314, 0.8821], ["O", "1a", 0.9544, 0.9426, 0.8735], ["O", "1a", 0.9993, 0.51, 0.3824]], "relaxed_in": "r²SCAN+U (U = 2.7 eV on Mo)", "starting_structure": "a calculated one from the Materials Project"}, "ground_state": {"method": "r²SCAN+U", "program": "dft", "energy_above_hull_meV_per_atom": 36, "band_gap_eV": 2.49, "magnetic_order": "antiferromagnetic"}, "notes_on_the_results": {"notes": ["With 2% less and more volume (steps of 0.02 in ln V), and the shape and atoms relaxed, in the same magnetic order, the pressure changes by +3.30 and −3.03 GPa, which is a bulk modulus of 158 GPa. Each 1% of volume changes a by 0.41%, b by 0.40% and c by 0.26%, and the angles too.", "The r²SCAN+U gap changes by +67 meV when squeezed and by −69 meV when stretched, so dE/d ln V is −3.39 eV and dE/dP is 21.4 meV per GPa.", "The least direct gap changes by +50 meV when squeezed and by −55 meV when stretched, so its dE/d ln V is −2.64 eV and its dE/dP is 16.7 meV per GPa.", "The integral of the spin density's size, which is 0.80 μB per atom, changes by −0.91% when squeezed and by +0.84% when stretched, so d ln m/d ln V is 0.44.", "The remaining notes are on the crystal's structure and ground state.", "The crystal's relaxation began in space group Cm with 42 atoms in the primitive cell, and didn't keep that symmetry.", "The crystal lies 36 meV per atom above another structure of this formula, one from the Materials Project in space group Fd-3m.", "A U works against bonds between atoms of Mo or W, and favours moments in their place: in our tests with r²SCAN, it removed the pairs of MoO₂'s measured structure, and took the real La₂Mo₂O₇ from 9 to 67 meV per atom above the hull. This crystal has such bonds, so its energy above the hull is probably too high. Here such atoms have moments and lie near enough to bond, so those moments, the structure and any gap may be false."]}, "run_times": {"this_property": ["r²SCAN+U relaxation in a fixed cell, 9 runs (84 atoms, 36 k-points, spin-polarised): from 4.1 min (5 steps) to 7.2 min (6 steps) on 16 vCPUs (AMD EPYC), summing to 54 min.", "r²SCAN+U single point with band energies, 3 runs (84 atoms, 36 k-points, bands at 32 k-points, spin-polarised): 4.6 to 5.5 min each on 16 vCPUs (AMD EPYC), summing to 15 min.", "Together these used 18 vCPU-hours."]}}